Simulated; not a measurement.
{"formula": "Ba3Th2UN6", "space_group": "C2/m", "property": "magnetic ground state among collinear orders", "method": {"name": "r²SCAN", "program": "dft", "known_error": "On compounds of Ce, Yb and the actinides in our tests, it told rightly whether a magnet has a net moment or is an antiferromagnet in 29 of 41, and gave moments to 30 of 43 that have no magnetic order. Its competing phases and elements may have used any of our builds. Put on one zero, their energies agreed within 0.13 meV per atom in nine of ten, but about one magnetic run in fifty ended in another state."}, "notes": ["The moments are spins alone, and a site's is that within a sphere whose radius is about 0.4 of its atom's shortest bond.", "The values with spin–orbit coupling rest on a further run, with no atom moved and the spins started along c. All the others leave it out. A small change in an actinide's spin doesn't show that the coupling matters little.", "A partly filled 5f shell has several states in r²SCAN, and a calculation can end in one that is up to 0.1 eV per atom above the lowest, with another gap and another ranking of the magnetic orders. In our tests, r²SCAN's volumes for metals with moments on uranium ran from 4% too small to 7% too large. In our tests against measurement, r²SCAN bound U₂N₃ too strongly, by 0.12 to 0.15 eV per atom, though it had UN's formation energy right.", "The moments on uranium are the spins alone, without the orbital moment, which opposes the spin and is usually as large or larger. The real moments on uranium, and their order, may be quite different, and in many such metals they vanish.", "DFT can miss strong correlation in the 5f bands of uranium, so the real states at the Fermi level may be quite different.", "r²SCAN can give a metal moments that are too large, or that the real one lacks, and can choose the wrong order."], "caution": "Some of these results are doubtful; see the notes after them.", "structure": {"cell": {"a": 6.404, "b": 11.08, "c": 6.77, "beta": 108.36}, "sites": [["Ba", "2a", 0, 0, 0], ["Ba", "4g", 0, 0.3339, 0], ["Th", "4h", 0, 0.1667, 0.5], ["U", "2d", 0, 0.5, 0.5], ["N", "4i", 0.2493, 0, 0.6857], ["N", "8j", 0.2164, 0.3445, 0.6821]], "relaxed_in": "r²SCAN", "starting_structure": "a calculated one from the Alexandria database"}, "values": {"magnetic_order": "antiferromagnetic", "kind_of_order_is_decided_in_this_method": false, "net_moment_μB_per_formula_unit": 0.0, "site_moments_μB": {"U": [0.86, -0.86]}, "with_spin_orbit": {"sizes_of_spin_moments_μB": {"U": 0.76}}, "without_it_on_the_same_k_points": {"sizes_of_spin_moments_μB": {"U": 0.86}}, "list_of_orders": [{"order": "the ground state's order (spins opposed in none of the U–U pairs at 6.40 Å and all at 6.77 Å)", "energy_meV_per_magnetic_atom": -1.4}, {"order": "parallel spins", "energy_meV_per_magnetic_atom": 0}, {"order": "spins opposed in 2/3 of the U–U pairs at 6.40 Å and all at 6.77 Å", "energy_meV_per_magnetic_atom": 1.3}, {"order": "spins opposed in 2/3 of the U–U pairs at 6.40 Å and none at 6.77 Å", "energy_meV_per_magnetic_atom": 1.4}]}, "ground_state": {"method": "r²SCAN", "program": "dft", "energy_above_hull_meV_per_atom": 0}, "notes_on_the_results": {"notes": ["By their coarse meshes of k-points, the list's energies can be several meV off.", "The magnetic order is undecided, since the lowest states are too close to rank with confidence. One of them has a net moment of 1.0 μB per formula unit, and the values are for another. Spins are parallel out to 6.40 Å, and opposed in all of the U–U pairs at 6.77 Å and in all at 7.72 Å. The spins form alternating (001) layers, 6.4 Å apart. With its spins parallel, the net moment is 0.99 μB per formula unit, which counts the spin outside the spheres too.", "This is the lowest state found from seven collinear starts. The list's distances and energies, per U, are from rougher runs with fewer k-points, on the structure relaxed from parallel spins. With the full k-points, and relaxed only where that promised a gain, this state lies 2.7 meV per U below parallel spins. Relaxing this order promised next to no gain, so its structure is the one to which the parallel start relaxed. The list leaves out the state without moments, which lies at +258."]}}